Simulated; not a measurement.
{"formula": "Tl6SI4", "space_group": "P4/mnc", "property": "relaxed structure and ground state", "method": {"name": "optB88-vdW", "program": "VASP 6.6.1", "in_general": "The crystal is relaxed with density functional theory in VASP, a plane-wave PAW code, using optB88-vdW, a nonlocal van der Waals functional, with spin. DFT starts from a learned potential's guess (PET-MAD or PET-OMat) where that lies near the starting structure, and from the starting structure too where the guess goes far. A few collinear magnetic orders are tried wherever a moment survives, and the relaxation keeps the starting symmetry unless such an order lowers it. All this is at 0 K, for perfectly ordered crystals, without zero-point energy, spin–orbit coupling or a Hubbard U. VASP gives the energies, forces and stresses, and our own optimiser moves the atoms and the cell, with the stress corrected for the finite cutoff.", "caveats": ["Spin–orbit coupling, which is left out, may narrow this gap. In our tests on 202 insulators with thallium, pooled over methods from PBE and r²SCAN to hybrids and G₀W₀, it took 0.15 eV off the gap in the median, and up to 1.0."]}, "structure": {"cell": {"a": 9.261, "c": 9.711}, "sites": [["Tl", "4e", 0, 0, 0.2996], ["Tl", "8h", 0.1086, 0.3088, 0], ["S", "2a", 0, 0, 0], ["I", "8g", 0.162, 0.662, 0.25]], "relaxed_in": "optB88-vdW", "starting_structure": "a measured one from the Crystallography Open Database", "before_relaxation": {"space_group": "P4/mnc", "cell": {"a": 9.176, "c": 9.588}, "sites": [["Tl", "4e", 0, 0, 0.2984], ["Tl", "8h", 0.1076, 0.3101, 0], ["S", "2a", 0, 0, 0], ["I", "8g", 0.1623, 0.6623, 0.25]]}}, "values": {"volume_Å3_per_atom": 37.85, "density_g_per_cm3": 7.04, "formation_energy_eV_per_atom": -0.613, "band_gap_eV": 1.6, "least_direct_gap_eV": 1.6, "magnetic_order": "none"}, "measured": ["Measured at an unlisted temperature: a = 9.176 Å and c = 9.588 Å (Nguyen et al., Chemistry of Materials, 2013; COD 4001792). The relaxed volume is 3.2% larger. In the measured cell, the relaxed fractional coordinates put every atom within 0.02 Å of its measured place."], "notes_on_the_results": {"notes": ["Relaxed Tl₆SI₄: space group P4/mnc, 22 atoms in the primitive cell, 37.85 Å³ per atom, 7.04 g/cm³", "Neighbours: Tl1 has 1 S at 2.91 Å and 4 I at 3.50 Å. Tl2 has 1 S at 3.03 Å, 6 I (4 at 3.50 and 2 at 4.10 Å) and 1 Tl at 4.07 Å. S has 6 Tl (2 at 2.91 and 4 at 3.03 Å). I has 8 Tl (6 at 3.50 and 2 at 4.10 Å). The shortest Tl–Tl distance is 3.89 Å.", "Formation energy: −0.613 eV per atom, from hcp Tl (space group P6_3/mmc), orthorhombic S₈ (space group Fddd) and solid I₂ (space group Cmce).", "Magnetism: no moments survive from a start with parallel spins.", "Band gap (optB88-vdW): 1.60 eV, direct, at Γ. Spin–orbit coupling, which is left out, may narrow this gap. In our tests on 202 insulators with thallium, pooled over methods from PBE and r²SCAN to hybrids and G₀W₀, it took 0.15 eV off the gap in the median, and up to 1.0."]}, "run_times": {"this_calculation": ["VASP, optB88-vdW single point (22 atoms, 8 k-points, spin-polarised, light settings): 2.4 min on 32 vCPUs (AMD EPYC).", "The learned potential PET-OMat, finite-difference Hessian to precondition DFT's relaxation, 2 runs (22 atoms): 11 to 13 s each on 4 vCPUs (AMD EPYC).", "VASP, optB88-vdW relaxation, 2 runs (22 atoms): 7.3 min (8 k-points, 4 steps) and 8.8 min (36 k-points, 3 steps) on 32 vCPUs (AMD EPYC).", "VASP, optB88-vdW single point with band energies (22 atoms, 3×3×3 k-mesh, bands at 57 k-points): 5.8 min on 32 vCPUs (AMD EPYC).", "Together these used 13 vCPU-hours."]}}